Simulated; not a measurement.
{"formula": "SrEu2(AsO4)2", "space_group": "R-3m", "property": "band gap", "method": {"name": "HSE06, without phonons or spin–orbit coupling", "program": "our DFT code", "known_error": "In our tests on three rock-salt chalcogenides of divalent europium, HSE06's gap was 1 to 1.5 eV narrower than the measured one, and we have no test on its other compounds."}, "notes": ["With divalent europium this gap depends on the code: VASP's is usually about 0.3 eV narrower than our DFT code's.", "HSE06 with spin–orbit coupling isn't set up here for magnets.", "Coordinates of k are in the reciprocal axes of the conventional cell.", "The remaining notes are on the crystal's structure and ground state.", "r²SCAN can make the volume of a compound of divalent Eu 5% too small.", "r²SCAN puts europium's filled 4f states too high, so the real gap may be much wider than r²SCAN's.", "r²SCAN can choose the wrong magnetic order, or give one to a crystal that really has none."], "caution": "The crystal's structure or ground state is in some doubt; see the notes after the results.", "structure": {"cell": {"a": 5.581, "c": 20.019}, "sites": [["Sr", "3a", 0, 0, 0], ["Eu", "6c", 0, 0, 0.2023], ["As", "6c", 0, 0, 0.4061], ["O", "6c", 0, 0, 0.3222], ["O", "18h", 0.1652, 0.8348, 0.5656]], "relaxed_in": "r²SCAN", "starting_structure": "a calculated one, made by putting other elements into a structure from the Materials Project or the Crystallography Open Database and relaxing it with the learned potential PET-OMat"}, "values": {"band_gap_eV": 2.43, "gap_type": "direct", "valence_top_at": "Γ", "conduction_bottom_at": "Γ", "least_direct_gap_eV": 2.43, "band_gap_with_spin_orbit_eV": null}, "ground_state": {"method": "r²SCAN", "program": "our DFT code", "energy_above_hull_meV_per_atom": 52, "band_gap_eV": 0.33, "magnetic_order": "ferromagnetic", "kind_of_order_is_decided_in_this_method": false}, "notes_on_the_results": {"notes": ["Both edges belong to the majority spin.", "The valence bands are as high at a point near k = (0.29, 0.29, 0), to within 0.01 eV.", "The remaining notes are on the crystal's structure and ground state.", "Going by its formulas, the lowest mixture of competing phases holds more trivalent Eu than the crystal does. r²SCAN binds that ion too weakly, and so puts the crystal too low against that mixture.", "The magnetic order is undecided, since the lowest states are too close to rank with confidence.", "The gap depends on the order: in r²SCAN and on the same k-points, another state, with opposed spins and no net moment, has a gap that is 0.11 eV wider."]}, "run_times": {"this_property": ["Our DFT code, HSE06 single point with band energies (13 atoms, 49 k-points, bands at 4 k-points, spin-polarised): 63 s on 16 vCPUs (Intel Xeon)."]}}